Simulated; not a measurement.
{"formula": "GeSi3O8", "space_group": "P3_221", "property": "point defect", "of": {"defect": "Al on Si's site", "site": ["Si", "6c", 0.232, 0.5026, 0.6811]}, "method": {"name": "r²SCAN supercell at one k-point, searched from several starting structures in PBEsol, relaxed in VASP, given its energies by single points in our DFT code, corrected for its size, and set against HSE06's band edges", "program": "VASP 6.6.1 for the supercells' structures, with our DFT code for their energies, our DFT code for the band edges and the permittivity, and pydefect 0.10.1 for the correction", "known_error": "Twenty-four acceptors' levels were 0.26 eV from measured ones on average, and mostly too deep, and localised holes were up to 0.8 eV too deep; formation energies were 0.5 eV off for Schottky and Frenkel pairs, nearly all in halides, and a like calculation of neutral oxygen vacancies was 0.8 eV off. All those tests but the oxygen vacancies' had VASP's energies for the supercells, and not our DFT code's. The cells weren't relaxed again in our DFT code, which would usually change the energies only slightly. A capture's relaxation and emission peak are more sensitive to that."}, "notes": ["The remaining notes are on the crystal's structure and ground state.", "The gap in r²SCAN is typically 20 to 30% too narrow, by our tests."], "caution": "Some of these results are doubtful; see the notes after them.", "values": {"host_band_gap_eV": 6.97, "stable_charges": [0, -1], "further_charges_may_be_stable": true, "transition_levels": [{"charges": "0/-1", "above_valence_band_eV": 2.43, "below_conduction_band_eV": 4.54, "kind": "hole localised at the defect"}], "formation_energy_with_fermi_level_at_valence_band_top_eV": {"+2": null, "0": 1.85, "-1": 4.28}, "formation_energy_with_fermi_level_in_mid_gap_eV": 0.8, "growth_for_these_energies": {"favours_the_defect": "most", "chemical_potentials_from_elements_at_0_K_eV": {"Al": -6.67, "Si": -6.86}, "in_equilibrium_with": ["the phases into which the crystal would decompose, in its place", "O₂ gas at 1000 K and 1 bar", "solid SiO₂ from the Materials Project", "solid Al₂GeO₅ (structure by analogy)"]}, "unpaired_electrons": {"0": 1, "-1": 0}, "capture_of_a_carrier": {"charge_before": 0, "captures": "electron", "zero_phonon_line_eV": 4.54, "relaxation_energy_eV": 1.41, "mean_phonon_energy_meV": 87, "huang_rhys_factor": 16.1, "classical_barrier_to_nonradiative_capture_eV": 1.75, "emission_peak_if_radiative_eV": 3.14, "emission_width_at_300_K_eV": 0.85}}, "structure": {"cell": {"a": 9.877, "c": 5.465}, "sites": [["Ge", "3a", 0.2359, 0, "2/3"], ["Si", "3a", 0.7296, 0, "2/3"], ["Si", "6c", 0.232, 0.5026, 0.6811], ["O", "6c", 0.0582, 0.8527, 0.5585], ["O", "6c", 0.0658, 0.3701, 0.5717], ["O", "6c", 0.1408, 0.7072, 0.2306], ["O", "6c", 0.2095, 0.6407, 0.7957]], "relaxed_in": "r²SCAN", "starting_structure": "an ordered model of a disordered alloy, made by putting other elements into a structure from the Materials Project or the Crystallography Open Database and relaxing it with the learned potential PET-OMat"}, "ground_state": {"method": "r²SCAN", "program": "our DFT code", "energy_above_hull_meV_per_atom": 22, "magnetic_order": "none"}, "notes_on_the_results": {"notes": ["Charges from +3 to −1 were calculated, in a supercell of 72 atoms whose images lie 9.9 Å apart. There, at one mean-value k-point, away from Γ, VASP relaxed 18 defect structures with PBEsol, and then, with r²SCAN, the best at each charge that the defect held. A relaxation stops, often at its first step in the second functional, once it is predicted to gain under 4 meV more in the first or 8 meV in the second, and that gain is counted. One that runs out of steps may have up to 50 meV left. The size correction (after Kumagai and Oba) uses a static permittivity of 4.7 to 5.0 by axis. Of two sites it is on the one that is lowest at a charge of −1, by 0.04 eV in PBEsol. Its other charges were started only there, and on another site its levels may differ.", "Aligned by the mean electrostatic potential, HSE06's valence-band top lies 0.87 eV below r²SCAN's, and its conduction-band bottom 0.35 eV above r²SCAN's, whose gap is 5.75 eV with the supercell's settings. Unless it is said below, a deep level stays put while those edges move, so its depth changes by that edge's shift.", "The formation energies and levels are from single points in our DFT code with r²SCAN, at the same k-point, on the structures that VASP relaxed: the perfect cell's and the defect's at charges of +3, +2, +1, 0 and −1, and also as the trapped hole distorts it. The elements' energies are our DFT code's too, as the chemical potentials are. The structures, the spins, the orbitals that decide which states count and the relaxation that follows a capture are VASP's. So are r²SCAN's own gap and band edges above, and the energy by which the perfect crystal traps a carrier, which therefore compares only roughly with the energies here.", "At the level (0/−1) the hole is localised on a single O (one with 1 Al and 1 Si neighbours). Its energy is taken from the orbital that it empties, in the distorted cell with that orbital filled, since r²SCAN would spread it out, and moves with the valence-band top from r²SCAN to HSE06. It isn't known whether the defect can turn positive, since no starting structure put a second hole into the first one's distortion.", "At a charge of −1, it has 4 O at 1.73 Å, where Si had 4 O at 1.62 Å. At a charge of 0 the defect has the localised hole. 82% of its orbital is on one O. The O's bond to Si, of 1.58 Å, lengthens by 0.11 Å, and its bond to Al, of 1.73 Å, lengthens by 0.13 Å.", "These energies put the crystal 22 meV per atom above its competing phases of other formulas, which is within the functional's error, so it is taken as level with them, which narrows the chemical potentials' range or fixes them.", "At a charge of 0 the defect can capture an electron from the conduction-band bottom, which frees 4.54 eV. The atoms then move, by 1.9 amu^½ Å in mass-weighted distance, and give 1.41 eV to phonons, so the emission peaks at 3.14 eV. Of that relaxation, 0.38 eV is the correction for the cell's size, mostly for the ions' polarisation beyond it. The motion and its forces are only those within the cell. By the forces that set off that motion, the phonons' mean energy is 87 meV, and so the Huang–Rhys factor is 16. That makes the band 0.82 eV wide at half its height in the cold, and 0.85 eV at 300 K. The two states' parabolas cross 1.8 eV up, which is the classical barrier to capture without light. Any error in HSE06's gap passes into these energies. Stiff modes rule the phonons' mean energy, so the Huang–Rhys factor is a lower bound. The electron is taken from its band's edge, though by this method it first traps itself in this crystal, by 0.86 eV, which would lower the zero-phonon line by as much. In our tests in GaN, this method's emission peaks were 0.15 to 0.9 eV too low.", "By this method a hole also traps itself in the perfect crystal, by 0.75 eV, so no more than the rest of its depth binds it to the defect.", "O₂ is taken as no richer than at 1000 K and 1 bar, and all else is at 0 K. With the Fermi level less than 2.69 eV below the conduction-band bottom its energy is below zero, so it would form until it had pushed the Fermi level back.", "Only the nearest neighbours are listed, so longer bonds may be left out. HSE06 often makes so wide a gap too narrow, by a few tenths of an eV or, in the widest, by over 2 eV, so levels may lie further from one edge or both than is given, and one just inside the true gap may be missed. The edges' error also passes into the formation energies of charged states, and of those with a shallow or localised carrier.", "At one or more charges, the potentials at the distant atoms, on which the correction for the supercell's size is aligned, disagree among themselves. So that correction is unusually uncertain there, and the values that it's likeliest to spoil aren't given."]}, "run_times": {"this_property": ["Our DFT code, r²SCAN single point, 8 runs: from 16 s (72 atoms, 1 k-point) to 93 s (72 atoms, 1 k-point, spin-polarised, charged cell) on 4 vCPUs, summing to 7.3 min.", "Our DFT code, HSE06 single point with band energies (36 atoms, 16 k-points, bands at 1 k-point): 73 s on 16 vCPUs (AMD EPYC).", "Our DFT code, r²SCAN single point with band energies, 2 runs (36 atoms, 45 k-points): 38 s (bands at 4 k-points) and 58 s (bands at 12 k-points) on 4 vCPUs.", "Our DFT code, r²SCAN DFPT Γ-point phonons, permittivity and Born charges with their ground state (36 atoms, 36 k-points, 36-point k-mesh for the density and further k-points of its own for the field's response): 1.9 min on 16 vCPUs (AMD EPYC).", "pydefect, finite-size charge corrections, 29 runs: 2 to 4 s each on 4 vCPUs (AMD EPYC), summing to 86 s.", "Its runs, timed or not, include those on the perfect crystal, and any on an element, but not those behind its hull of competing phases."]}}